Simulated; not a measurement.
{"formula": "ZnN6O14", "space_group": "Fdd2", "property": "Bader charges", "method": {"name": "r²SCAN+rVV10, with Bader's analysis of the density", "program": "our DFT code", "known_error": "In our tests on over 100 crystals, our DFT code's and VASP's mean charges of an element differed by 0.01 e in the median, and by about 0.3 e at most, in perchlorates, where our DFT code's match a calculation with all the electrons."}, "notes": ["Sites are numbered by element in the order of the structure's list, and are given only where an element's atoms differ by 0.05 e or more.", "A Bader charge is not an oxidation state: in a salt it's usually smaller, and in an alloy it also counts how the atoms share the space.", "Our own script averages the atoms' charges, and gives any maximum of the density on a bond between two like atoms of a non-metal or metalloid to those atoms.", "The remaining notes are on the crystal's structure and ground state.", "The gap of an oxide of Zn, Cd, In or tetravalent Sn in r²SCAN+rVV10 is often half the real one."], "values": {"mean_charges_e": {"Zn": 1.42, "N": 0.91, "O": -0.49}, "charges_of_unlike_sites_e": {"N1": 0.94, "N2": 0.9, "N3": 0.89, "O1": -0.56, "O2": -0.33, "O3": -0.57, "O4": -0.46, "O5": -0.47, "O6": -0.44, "O7": -0.6}, "mean_basin_volumes_Å3": {"Zn": 9.4, "N": 6.8, "O": 14.5}}, "structure": {"cell": {"a": 14.926, "b": 23.758, "c": 5.74}, "sites": [["Zn", "8a", 0, 0, -0.0018], ["N", "16b", 0.0087, 0.1747, 0.6437], ["N", "16b", 0.0991, 0.4347, 0.1624], ["N", "16b", 0.1036, 0.0594, 0.2478], ["O", "16b", 0.0203, 0.0645, 0.2765], ["O", "16b", 0.0254, 0.1797, 0.4605], ["O", "16b", 0.03, 0.4345, 0.2894], ["O", "16b", 0.0912, 0.3376, 0.5996], ["O", "16b", 0.1113, 0.2291, 0.8647], ["O", "16b", 0.1243, 0.1384, 0.8348], ["O", "16b", 0.1225, 0.2717, 0.3465]], "relaxed_in": "r²SCAN+rVV10", "starting_structure": "a calculated one from the Open Quantum Materials Database"}, "ground_state": {"method": "r²SCAN+rVV10", "program": "our DFT code", "energy_above_hull_meV_per_atom": 50, "magnetic_order": "none"}, "run_times": {"this_property": ["Our DFT code, r²SCAN+rVV10 single point with Bader charges (42 atoms, 80 k-points): 28 s on 16 vCPUs (AMD EPYC)."]}}